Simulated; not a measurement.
{"formula": "CuNb2O6", "space_group": "P-1", "property": "band gap and magnetic moments under pressure", "method": {"name": "r²SCAN, from cells of slightly less and more volume with the shape and atoms relaxed, at 0 K", "program": "dft", "known_error": "In our tests of r²SCAN on nine mostly stiff crystals without moments, the gap's dE/d ln V was on average 1.0 eV from the measured one and its dE/dP 7 meV per GPa, though a soft crystal's error per GPa can be many times that, and those tests say nothing of a magnet's slopes."}, "notes": ["The remaining notes are on the crystal's structure and ground state.", "r²SCAN can choose the wrong magnetic order, or give one to a crystal that really has none."], "caution": "Some of these results are doubtful; see the notes after them.", "structure": {"cell": {"a": 3.849, "b": 5.148, "c": 6.534, "alpha": 66.04, "beta": 85.95, "gamma": 71.2}, "sites": [["Cu", "1a", 0, 0, 0], ["Nb", "2i", 0.1712, 0.636, 0.6416], ["O", "2i", 0.0152, 0.9746, 0.7085], ["O", "2i", 0.2442, 0.3052, 0.8974], ["O", "2i", 0.3134, 0.3937, 0.4263]], "relaxed_in": "r²SCAN", "starting_structure": "a calculated one from the Open Quantum Materials Database"}, "values": {"gap_slope_with_pressure_meV_per_GPa": -5.4, "gap_slope_with_log_volume_eV": 0.51, "least_direct_gap_slope_with_log_volume_eV": -0.04, "log_moment_slope_with_log_volume": 0.08, "hydrostatic_bulk_modulus_GPa": 95.4}, "ground_state": {"method": "r²SCAN", "program": "dft", "energy_above_hull_meV_per_atom": 31, "band_gap_eV": 1.56, "magnetic_order": "antiferromagnetic"}, "notes_on_the_results": {"notes": ["With 2% less and more volume (steps of 0.02 in ln V), and the shape and atoms relaxed, in the same magnetic order, the pressure changes by +1.98 and −1.83 GPa, which is a bulk modulus of 95.4 GPa. Each 1% of volume changes a by 0.28%, b by 0.22% and c by 0.49%, and the angles too.", "The r²SCAN gap changes by −14 meV when squeezed and by +7 meV when stretched, so dE/d ln V is 0.51 eV and dE/dP is −5.4 meV per GPa. The two sides differ, so that slope is rough.", "The least direct gap changes by −1 meV when squeezed and by −3 meV when stretched, so its dE/d ln V is −0.04 eV and its dE/dP is 0.4 meV per GPa. The two sides differ, so that slope is rough.", "The integral of the spin density's size, which is 0.12 μB per atom, changes by −0.19% when squeezed and by +0.11% when stretched, so d ln m/d ln V is 0.08.", "A slope of under 1 eV in the volume is within the method's error, so even its sign is unsure.", "The remaining notes are on the crystal's structure and ground state.", "Another structure of this formula, a measured one (COD 1006090) in space group P2_1/c, lies 29 meV per atom below the crystal.", "A non-collinear magnetic order, of which none was calculated, is likely to be lower.", "Without a U, the gap in r²SCAN of a compound with moments on an open d shell can be several times too narrow."]}, "run_times": {"this_property": ["r²SCAN relaxation in a fixed cell, 11 runs (18 atoms, 196 k-points, spin-polarised): from 37 s (4 steps) to 60 s (5 steps) on 16 vCPUs (AMD EPYC), summing to 8.9 min.", "r²SCAN single point with band energies, 3 runs (18 atoms, 196 k-points, bands at 67 k-points, spin-polarised): 17 to 26 s each on 16 vCPUs (AMD EPYC), summing to 68 s.", "Together these used 2.7 vCPU-hours."]}}